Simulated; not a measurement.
{"formula": "CaYRhGe2", "space_group": "C2/m", "property": "plasma frequency and Fermi velocity", "method": {"name": "r²SCAN", "program": "The DFT code and BoltzTraP2 26.3.1", "known_error": "In our tests on 28 metals, its plasma frequencies missed the measured ones by 13% in the median and were mostly too high, most of all in the magnets Fe and FeSn, at 1.7 and 2.6 times the measured."}, "notes": ["BoltzTraP2 interpolated the bands from 282 irreducible k-points. The sums over the Fermi surface are at 300 K, without spin–orbit coupling. The plasma frequency is Drude's, unscreened. All electrons are taken to have one mean free path λ, which isn't calculated. Correlations that make electrons heavier are left out."], "structure": {"cell": {"a": 10.778, "b": 4.329, "c": 10.248, "beta": 118.27}, "sites": [["Ca", "4i", 0.1826, 0, 0.1056], ["Y", "4i", 0.005, 0, 0.3275], ["Rh", "4i", 0.268, 0, 0.6185], ["Ge", "4i", 0.3565, 0, 0.433], ["Ge", "4i", 0.493, 0, 0.1277]], "relaxed_in": "r²SCAN", "starting_structure": "a calculated one from the Open Quantum Materials Database"}, "values": {"plasma_frequency_eV": 2.29, "rms_fermi_velocity_1e5_m_per_s": 3.17, "resistivity_times_mean_free_path_1e-16_ohm_m2": 32.1, "lowest_plasma_frequency_eV": 1.6, "highest_plasma_frequency_eV": 2.83, "resistivity_times_mean_free_path_along_best_axis_1e-16_ohm_m2": 21.3, "resistivity_times_mean_free_path_along_worst_axis_1e-16_ohm_m2": 52.9}, "ground_state": {"method": "r²SCAN", "program": "dft", "energy_above_hull_meV_per_atom": 7, "magnetic_order": "none"}, "notes_on_the_results": {"notes": ["The plasma frequency is 2.83 eV along b, 2.26 at 6° from a and 1.60 at 6° from the normal to the ab plane, with a root mean square of 2.29. On their own k-mesh, these sums have 0.42 states per eV and atom at the Fermi level.", "The resistivity times λ is 21.3 × 10⁻¹⁶ Ω m² along b, 36.0 at 20° from a and 52.9 at 20° from the normal to the ab plane, with a harmonic mean of 32.1."]}, "run_times": {"this_property": ["r²SCAN single point with band energies, 3 runs (10 atoms, 240 k-points): from 14 s (bands at 128 k-points) to 21 s (bands at 282 k-points) on 16 vCPUs (AMD EPYC), summing to 55 s.", "BoltzTraP2, band interpolation and Boltzmann transport, 2 runs (10 atoms, 5 bands): 2 s (128 irreducible k-points) and 3 s (282 irreducible k-points) on 4 vCPUs (Intel Xeon).", "Together these used 15 vCPU-minutes."]}}